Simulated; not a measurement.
{"material": "amorphous SiO₂/largely crystalline HfO₂ with an oxide layer of 50% Bi and 50% La", "family": "dipole layers between amorphous silica and largely crystalline hafnia", "design": {"dopant": "La", "codopant": "Bi", "share": 50}, "added_cations_1e14_per_cm2": {"Bi": 3.63, "La": 3.63}, "method": "Learned potentials made this structure. NEP89 quenched the two films, and PET-MAD relaxed them, and then, with every mass set to 25 u, melted the middle of the stack at 5000 K, held it at 3200 K for 4.5 ps, cooled it to 1400 K in 9 ps and then to 100 K, and relaxed it. r²SCAN at 500 eV (PAW, Γ point, dipole correction) then relaxed it for up to 12 steps, towards 0.12 eV/Å. Atoms tagged 0 stayed where the potentials put them, and those tagged 2 moved as one body. The undoped stacks' and crystalline oxides' values were calculated beforehand in the DFT code, with the same PAW files. A threshold shift is the vacuum step of a blank, which is the same stack with a layer of HfO₂, less this stack's.", "check_against_measurements": "This method missed its check: for six elements, differences between mean shifts were 0.32 V off, where 0.25 was allowed and predicting no change gives 0.44. That supports a large change's direction, and not its size. The other quantities are unchecked. No measured shift was compared for Bi.", "limits": "There is no silicon channel, gate metal or fixed charge, and the layer was put at the interface by hand. The potentials have no explicit long-range electrostatics. PET-MAD's energies favour large dipoles more than r²SCAN's do, so it probably exaggerates differences between layers. The slab's free faces can set its gap. The melt's height is fixed by an assumed volume for each oxide, which the added thickness mostly repeats.", "note": "This is one small glass. Its step scatters from glass to glass by 0.6 to 1.2 V, depending on the layer, so only the mean of many is a prediction. A state's shares are as the DFT code divides it among the atoms, and another division would give other shares.", "zero_of_the_shifts": "The blank only adds HfO₂ to HfO₂, which should shift nothing, yet its vacuum step lies 0.26 ± 0.05 V from that of the stack with no layer, for an unknown cause. So the zero of these shifts is unsure by about that much, and those from the blank were mostly more negative than the measured ones.", "threshold_shift_of_all_cells_V": {"mean": -0.727, "standard_error": 0.077, "cells": 128, "mean_from_the_stack_with_no_layer": -0.463}, "r2SCAN": {"vacuum_step_hafnia_less_silica_eV": -1.215, "slab_gap_eV": 3.801, "highest_filled_state_shares": {"O": 0.95, "Si": 0.0, "Hf": 0.03, "La": 0.0, "Bi": 0.01}, "lowest_empty_state_shares": {"O": 0.42, "Si": 0.01, "Hf": 0.32, "La": 0.03, "Bi": 0.22}, "threshold_shift_V": 0.124, "largest_force_left_eV_per_angstrom": 0.06, "dopants": {"Bi": {"effective_coordination_number": 3.76, "oxygen_bond_angstrom": 2.207, "share_of_its_oxygens_on_Si": 0.14, "share_of_its_oxygens_on_Hf": 0.71}, "La": {"effective_coordination_number": 5.75, "oxygen_bond_angstrom": 2.438, "share_of_its_oxygens_on_Si": 0.17, "share_of_its_oxygens_on_Hf": 0.83}}, "Si_O_Si_bridges": 45, "oxygens_on_one_Si": 6, "O_O_bonds": 0}, "structure_from_the_learned_potentials": {"cell_angstrom": [10.5, 10.5, 30.0], "elements": "O O O Si O O Si Si O O O O O O Si O O Si Si O O O Si O O Si Si Si Si O O O Si Si O O O O O O O O O Si O Si O O O O O O Si Si Si O Si O Si O Si O O Si O Si Si O O O O O O O Hf Hf O O O Hf O O O Hf O Hf Hf O O O O Hf O Hf O O Hf O Hf O Hf O O Hf O Hf O O O O O O Hf O O O O Hf Hf Hf O O O O O Hf O Hf O O O Hf Hf Hf O O Hf O Hf O O O O O O O O O La O La O La O O Bi Bi O La Bi Bi O O O", "tags": "01010100010011000111100111110000001010000111001100110011100000001111001121211112211112222111111121111222212212222111221122211112121121122122112111111111111111111111", "positions_angstrom": [[1.491, 1.993, 8.94], [0.372, 3.786, 12.382], [9.067, 2.102, 5.434], [4.826, 9.036, 12.074], [9.126, 8.83, 7.592], [9.143, 5.036, 14.016], [10.117, 4.784, 8.316], [3.852, 3.66, 6.603], [1.049, 8.034, 7.659], [4.76, 8.405, 10.559], [8.272, 7.332, 5.592], [5.706, 0.946, 8.161], [7.349, 2.216, 9.784], [0.316, 10.135, 9.2], [5.2, 6.271, 7.218], [8.322, 10.027, 5.397], [3.523, 3.583, 8.163], [0.687, 1.003, 9.972], [9.407, 3.704, 13.155], [2.169, 4.09, 10.41], [9.002, 9.226, 12.005], [2.605, 4.09, 5.691], [10.39, 8.672, 8.595], [1.658, 0.813, 11.27], [1.008, 6.106, 11.623], [8.373, 2.188, 11.037], [7.704, 10.024, 11.518], [0.796, 4.611, 11.057], [1.323, 4.971, 6.066], [8.034, 4.657, 5.788], [4.728, 7.453, 6.212], [4.507, 6.543, 8.665], [7.152, 0.854, 8.912], [3.943, 8.838, 6.508], [2.406, 7.649, 10.098], [4.949, 4.838, 6.514], [10.143, 4.663, 9.91], [9.481, 3.463, 7.612], [6.614, 1.457, 5.716], [8.233, 0.871, 7.693], [0.058, 4.29, 5.326], [7.422, 10.087, 9.904], [9.337, 2.514, 14.225], [3.82, 7.873, 9.349], [1.112, 4.947, 7.694], [1.286, 8.006, 6.046], [9.836, 1.74, 10.488], [3.738, 2.07, 10.402], [4.82, 10.1, 6.081], [6.773, 6.34, 7.479], [8.36, 3.538, 11.906], [10.298, 7.725, 9.909], [9.26, 3.594, 5.995], [5.319, 1.043, 6.571], [2.759, 2.93, 9.418], [4.615, 8.169, 13.393], [3.164, 1.285, 11.743], [9.29, 6.03, 7.677], [9.034, 8.709, 5.967], [0.013, 8.662, 5.318], [8.076, 6.075, 6.595], [2.578, 8.879, 5.658], [1.52, 6.485, 5.569], [8.101, 0.973, 6.07], [6.458, 9.345, 12.278], [10.194, 9.1, 13.144], [1.048, 7.58, 10.952], [0.957, 8.579, 12.215], [3.565, 8.89, 8.087], [4.25, 2.17, 6.175], [4.047, 10.461, 12.031], [7.832, 1.04, 12.047], [6.901, 5.346, 23.976], [0.505, 10.195, 16.884], [4.189, 5.584, 24.075], [9.62, 1.547, 20.069], [8.565, 9.777, 16.009], [2.39, 8.442, 18.858], [3.184, 2.878, 17.95], [4.306, 1.681, 24.115], [8.213, 0.232, 24.117], [6.942, 4.56, 17.744], [2.606, 3.569, 20.734], [9.106, 5.193, 20.382], [6.954, 8.784, 18.201], [6.97, 7.274, 23.289], [1.407, 3.54, 22.506], [5.267, 7.296, 24.508], [10.487, 3.464, 24.095], [10.341, 7.958, 18.297], [0.772, 1.912, 18.903], [6.773, 6.724, 17.843], [3.444, 0.295, 18.392], [1.312, 3.627, 17.862], [8.306, 1.29, 21.742], [8.335, 1.799, 16.645], [9.563, 9.054, 23.911], [2.614, 5.464, 18.505], [3.881, 5.208, 20.152], [5.108, 3.484, 20.023], [9.968, 8.266, 16.336], [8.029, 8.032, 24.682], [8.316, 6.157, 22.144], [9.179, 5.083, 23.669], [5.696, 1.93, 22.682], [6.866, 3.066, 18.994], [2.72, 2.09, 23.033], [4.899, 5.371, 22.26], [0.281, 1.864, 21.894], [2.335, 4.996, 23.512], [2.984, 10.473, 24.274], [8.488, 8.987, 22.2], [6.391, 3.852, 22.527], [0.493, 5.065, 16.446], [10.484, 10.192, 20.071], [10.467, 7.096, 20.9], [10.262, 6.743, 24.155], [4.178, 8.91, 23.745], [3.712, 1.895, 19.761], [1.18, 6.827, 19.374], [4.636, 3.631, 24.59], [5.497, 10.491, 24.235], [8.024, 3.271, 23.574], [1.376, 7.577, 15.832], [2.514, 6.452, 21.031], [9.951, 1.041, 15.592], [9.717, 7.963, 14.211], [9.39, 1.776, 23.452], [2.372, 0.643, 20.632], [0.211, 0.326, 24.062], [3.252, 9.255, 22.001], [1.449, 10.294, 18.661], [6.833, 0.091, 22.609], [7.204, 0.193, 17.311], [5.193, 3.062, 15.255], [2.882, 7.324, 23.971], [1.692, 0.194, 22.542], [0.222, 5.006, 19.137], [1.299, 6.801, 22.763], [5.804, 8.745, 22.342], [8.018, 0.726, 19.156], [10.434, 4.858, 22.022], [0.841, 8.77, 22.878], [5.051, 6.422, 19.004], [7.382, 4.056, 20.869], [8.062, 6.512, 19.404], [5.779, 10.289, 15.909], [5.215, 0.597, 20.578], [8.717, 8.688, 19.928], [3.209, 2.247, 13.049], [8.813, 4.176, 16.199], [0.002, 10.445, 13.953], [6.644, 8.439, 14.734], [5.593, 7.033, 16.183], [8.383, 6.92, 16.478], [4.339, 9.22, 20.123], [4.32, 3.992, 13.68], [5.772, 1.711, 17.876], [3.432, 6.802, 16.739], [0.971, 5.902, 14.521], [4.237, 1.467, 16.337], [0.564, 2.511, 16.353], [8.922, 3.294, 19.24], [3.058, 5.152, 14.968]]}, "structure_after_r2SCAN": {"cell_angstrom": [10.5, 10.5, 30.0], "elements": "O O O Si O O Si Si O O O O O O Si O O Si Si O O O Si O O Si Si Si Si O O O Si Si O O O O O O O O O Si O Si O O O O O O Si Si Si O Si O Si O Si O O Si O Si Si O O O O O O O Hf Hf O O O Hf O O O Hf O Hf Hf O O O O Hf O Hf O O Hf O Hf O Hf O O Hf O Hf O O O O O O Hf O O O O Hf Hf Hf O O O O O Hf O Hf O O O Hf Hf Hf O O Hf O Hf O O O O O O O O O La O La O La O O Bi Bi O La Bi Bi O O O", "tags": "01010100010011000111100111110000001010000111001100110011100000001111001121211112211112222111111121111222212212222111221122211112121121122122112111111111111111111111", "positions_angstrom": [[1.491, 1.993, 8.94], [0.353, 3.732, 12.335], [9.067, 2.102, 5.434], [4.815, 8.997, 12.026], [9.126, 8.83, 7.592], [9.12, 4.988, 13.95], [10.117, 4.784, 8.316], [3.852, 3.66, 6.603], [1.049, 8.034, 7.659], [4.8, 8.43, 10.492], [8.272, 7.332, 5.592], [5.706, 0.946, 8.161], [7.33, 2.225, 9.759], [0.314, 10.131, 9.176], [5.2, 6.271, 7.218], [8.322, 10.027, 5.397], [3.523, 3.583, 8.163], [0.671, 0.998, 9.952], [9.375, 3.663, 13.087], [2.194, 4.062, 10.409], [8.978, 9.211, 11.888], [2.605, 4.09, 5.691], [10.39, 8.672, 8.595], [1.63, 0.774, 11.242], [1.029, 6.069, 11.58], [8.356, 2.179, 11.004], [7.668, 10.024, 11.49], [0.809, 4.573, 11.033], [1.323, 4.971, 6.066], [8.034, 4.657, 5.788], [4.728, 7.453, 6.212], [4.507, 6.543, 8.665], [7.152, 0.854, 8.912], [3.943, 8.838, 6.508], [2.425, 7.642, 10.097], [4.949, 4.838, 6.514], [10.15, 4.64, 9.901], [9.481, 3.463, 7.612], [6.614, 1.457, 5.716], [8.233, 0.871, 7.693], [0.058, 4.29, 5.326], [7.388, 10.077, 9.88], [9.258, 2.448, 14.115], [3.826, 7.873, 9.336], [1.112, 4.947, 7.694], [1.286, 8.006, 6.046], [9.808, 1.716, 10.449], [3.736, 2.003, 10.372], [4.82, 10.1, 6.081], [6.773, 6.34, 7.479], [8.338, 3.549, 11.83], [10.308, 7.696, 9.883], [9.26, 3.594, 5.995], [5.319, 1.043, 6.571], [2.773, 2.903, 9.414], [4.609, 8.013, 13.252], [3.136, 1.228, 11.711], [9.29, 6.03, 7.677], [9.034, 8.709, 5.967], [0.013, 8.662, 5.318], [8.076, 6.075, 6.595], [2.578, 8.879, 5.658], [1.52, 6.485, 5.569], [8.101, 0.973, 6.07], [6.429, 9.357, 12.263], [10.137, 9.04, 13.046], [1.056, 7.544, 10.923], [0.94, 8.542, 12.176], [3.565, 8.89, 8.087], [4.25, 2.17, 6.175], [3.994, 10.396, 12.029], [7.795, 1.04, 12.013], [6.783, 5.146, 23.76], [0.378, 10.069, 16.726], [4.071, 5.383, 23.86], [9.524, 1.367, 19.868], [8.459, 9.658, 15.86], [2.301, 8.248, 18.658], [3.116, 2.698, 17.742], [4.187, 1.48, 23.899], [8.095, 0.031, 23.902], [6.853, 4.405, 17.554], [2.493, 3.372, 20.497], [8.993, 5.008, 20.184], [6.811, 8.618, 18.021], [6.852, 7.073, 23.073], [1.289, 3.339, 22.291], [5.149, 7.096, 24.293], [10.369, 3.263, 23.879], [10.266, 7.812, 18.118], [0.695, 1.724, 18.729], [6.671, 6.557, 17.67], [3.338, 0.109, 18.169], [1.262, 3.464, 17.74], [8.194, 1.095, 21.534], [8.193, 1.684, 16.505], [9.445, 8.853, 23.695], [2.529, 5.278, 18.328], [3.784, 5.011, 19.966], [5.015, 3.3, 19.818], [9.894, 8.162, 16.166], [7.911, 7.831, 24.466], [8.198, 5.956, 21.929], [9.061, 4.883, 23.454], [5.578, 1.73, 22.466], [6.771, 2.897, 18.782], [2.601, 1.89, 22.818], [4.781, 5.17, 22.045], [0.173, 1.673, 21.684], [2.217, 4.796, 23.297], [2.866, 10.272, 24.059], [8.37, 8.787, 21.984], [6.273, 3.652, 22.312], [0.503, 4.963, 16.323], [10.405, 10.02, 19.914], [10.354, 6.907, 20.697], [10.144, 6.543, 23.939], [4.06, 8.71, 23.529], [3.646, 1.692, 19.538], [1.072, 6.635, 19.185], [4.518, 3.43, 24.374], [5.379, 10.291, 24.02], [7.906, 3.07, 23.358], [1.306, 7.496, 15.661], [2.404, 6.259, 20.828], [9.824, 0.949, 15.481], [9.606, 7.888, 14.059], [9.272, 1.575, 23.236], [2.303, 0.432, 20.414], [0.093, 0.125, 23.847], [3.132, 9.057, 21.789], [1.357, 10.115, 18.491], [6.715, -0.11, 22.394], [7.076, 0.037, 17.14], [5.15, 2.924, 15.13], [2.764, 7.123, 23.755], [1.574, -0.006, 22.326], [0.12, 4.822, 18.953], [1.181, 6.6, 22.548], [5.686, 8.544, 22.126], [7.938, 0.528, 18.962], [10.321, 4.66, 21.805], [0.723, 8.569, 22.662], [4.948, 6.25, 18.815], [7.275, 3.862, 20.659], [7.981, 6.339, 19.197], [5.68, 10.123, 15.726], [5.127, 0.395, 20.371], [8.628, 8.524, 19.721], [3.158, 2.213, 12.991], [8.793, 4.069, 16.119], [-0.07, 10.378, 13.859], [6.637, 8.25, 14.608], [5.515, 6.833, 16.002], [8.294, 6.809, 16.31], [4.23, 9.026, 19.92], [4.32, 3.92, 13.584], [5.639, 1.529, 17.714], [3.359, 6.698, 16.62], [0.962, 5.779, 14.414], [4.141, 1.311, 16.121], [0.433, 2.41, 16.233], [8.829, 3.115, 19.04], [3.034, 5.033, 14.856]]}, "run_times": ["melt and quench of 2 cells with the learned potential PET-MAD, 64 runs (164 atoms): 2,328 to 7,603 s each on 4 vCPUs (AMD EPYC, Intel Xeon).", "r²SCAN relaxation, 128 runs (164 atoms): 131 to 1,027 s each on 16 vCPUs (AMD EPYC, Intel Xeon).", "HSE06 single point, 4 runs (164 atoms): 417 to 1,067 s each on 16 vCPUs (AMD EPYC, Intel Xeon)."]}